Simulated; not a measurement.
{"formula": "ZnMo2O7", "space_group": "P2_1", "property": "elastic stiffness", "method": {"name": "r²SCAN, from the stresses under strains of about 1% with the atoms relaxed, at 0 K", "program": "dft", "known_error": "In our tests of r²SCAN on semiconductors and insulators without moments, the bulk modulus was typically 6% from the measured one (167 crystals), and the shear modulus 4%, mostly too high (57)."}, "notes": ["The constants are the independent ones, in Voigt's notation, with x along a and y in the plane of a and b.", "The first three moduli are a polycrystal's, as Hill's means of Reuss's and Voigt's bounds, and they give the sound speeds and the Debye temperature. The hydrostatic bulk modulus is a single crystal's, in the limit of zero pressure. The minimum conductivity is Cahill's estimate of what vibrations alone would carry in the same solid fully disordered, at high temperature, and isn't the crystal's.", "An elastically stable crystal can still have unstable vibrations.", "The remaining notes are on the crystal's structure and ground state.", "In a wide-gap oxide of Ti, V, Nb, Ta, Mo or W, the gap in r²SCAN is typically 0 to 15% below the measured edge of absorption, by our tests."], "caution": "Some of these results are doubtful; see the notes after them.", "structure": {"cell": {"a": 5.303, "b": 8.843, "c": 7.757, "beta": 84.76}, "sites": [["Zn", "2a", 0.148, 0, 0.3988], ["Mo", "2a", 0.3249, 0.4749, 0.8893], ["Mo", "2a", 0.3853, 0.6155, 0.3385], ["O", "2a", 0.0248, 0.5058, 0.8195], ["O", "2a", 0.1965, 0.4894, 0.4658], ["O", "2a", 0.2543, 0.7882, 0.409], ["O", "2a", 0.3099, 0.0889, 0.5983], ["O", "2a", 0.4023, 0.2853, 0.8654], ["O", "2a", 0.3266, 0.5333, 0.1191], ["O", "2a", 0.4558, 0.0772, 0.244]], "relaxed_in": "r²SCAN", "starting_structure": "a calculated one from the Alexandria database"}, "values": {"bulk_modulus_GPa": 15.0, "shear_modulus_GPa": 14.7, "young_modulus_GPa": 33.3, "poisson_ratio": 0.13, "elastically_stable": true, "elastic_constants_GPa": {"C11": 40.4, "C12": 4.3, "C13": -0.7, "C22": 20.9, "C23": 7.3, "C33": 70.7, "C44": 18.7, "C55": 15.1, "C66": 10.4, "C15": 9.1, "C25": -1.2, "C35": 11.5, "C46": 0.4}, "density_g_per_cm3": 3.39, "hydrostatic_bulk_modulus_GPa": 13.0, "bulk_modulus_bounds_GPa": [13.0, 17.1], "shear_modulus_bounds_GPa": [12.5, 16.9], "universal_anisotropy_index": 2.1, "bulk_over_shear_modulus": 1.02, "young_moduli_along_x_y_z_GPa": [32.1, 18.6, 56.0], "linear_compressibilities_along_x_y_z_per_TPa": [26.7, 35.8, 14.7], "longitudinal_sound_speed_km_per_s": 3.2, "transverse_sound_speed_km_per_s": 2.08, "mean_sound_speed_km_per_s": 2.29, "debye_temperature_K": 259, "minimum_lattice_thermal_conductivity_W_per_m_K": 0.59}, "ground_state": {"method": "r²SCAN", "program": "dft", "energy_above_hull_meV_per_atom": 52, "magnetic_order": "none"}, "notes_on_the_results": {"notes": ["The crystal is so anisotropic that its polycrystal's shear modulus, and what follows from that, is only a rough guide.", "The remaining notes are on the crystal's structure and ground state.", "The crystal's relaxation moved far from the starting structure."]}, "run_times": {"this_property": ["r²SCAN relaxation in a fixed cell for the elastic constants, 9 runs (20 atoms, 60 k-points): from 25 s to 58 s (both of those: 7 steps) on 16 vCPUs (AMD EPYC), summing to 6.3 min."]}}